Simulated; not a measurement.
{"formula": "Ta6VMn5", "space_group": "Cmmm", "property": "Bader charges", "method": {"name": "r²SCAN, with Bader's analysis of the density", "program": "our DFT code", "known_error": "In our tests on over 100 crystals, our DFT code's and VASP's mean charges of an element differed by 0.01 e in the median, and by about 0.3 e at most, in perchlorates, where our DFT code's match a calculation with all the electrons."}, "notes": ["Sites are numbered by element in the order of the structure's list, and are given only where an element's atoms differ by 0.05 e or more.", "A Bader charge is not an oxidation state: in a salt it's usually smaller, and in an alloy it also counts how the atoms share the space.", "Our own script averages the atoms' charges, and gives any maximum of the density on a bond between two like atoms of a non-metal or metalloid to those atoms.", "Electrons between the atoms, as in an electride, count as an atom's unless the density has a maximum there.", "The values leave out spin–orbit coupling.", "The remaining notes are on the crystal's structure and ground state.", "r²SCAN can give a metal moments that are too large, or that the real one lacks, and can choose the wrong order."], "structure": {"cell": {"a": 4.329, "b": 12.991, "c": 6.139}, "sites": [["Ta", "4k", 0, 0, 0.2534], ["Ta", "8n", 0, 0.3316, 0.252], ["V", "2b", 0.5, 0, 0], ["Mn", "2c", 0.5, 0, 0.5], ["Mn", "4i", 0, 0.1663, 0], ["Mn", "4j", 0, 0.1675, 0.5]], "relaxed_in": "r²SCAN", "starting_structure": "a calculated one from the Alexandria database"}, "values": {"mean_charges_e": {"Ta": 0.58, "V": 0.33, "Mn": -0.76}, "charges_of_unlike_sites_e": {"Ta1": 0.51, "Ta2": 0.61, "Mn1": -0.76, "Mn2": -0.8, "Mn3": -0.72}, "mean_basin_volumes_Å3": {"Ta": 15.2, "V": 11.5, "Mn": 14.0}}, "ground_state": {"method": "r²SCAN", "program": "our DFT code", "energy_above_hull_meV_per_atom": 42, "magnetic_order": "ferromagnetic"}, "run_times": {"this_property": ["Our DFT code, r²SCAN single point with Bader charges (12 atoms, 540 k-points, spin-polarised): 55 s on 16 vCPUs (AMD EPYC)."]}}